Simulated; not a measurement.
{"formula": "Ho3FeB7", "space_group": "Cmcm", "property": "surface energy and work function", "of": {"face": "(0 0 1)", "terminations": ["Ho, with B at 0.25 Å beneath it as cut", "B, with B at 0.50 Å and HoFeB at 1.40 Å beneath it as cut"]}, "method": {"name": "r²SCAN on a slab", "program": "our DFT code", "known_error": "In our r²SCAN tests on four faces of Fe and Ni, work functions were 0.25 to 1.0 eV too low, and Fe's mean surface energy matched measurement; other magnets' are untested."}, "notes": ["The slab was started in the crystal's magnetic order, and no other was tried at the face.", "The surface stress is rough: in our test on one face of a metal, it went from 0.8 to 1.9 N/m with the mesh and the thickness.", "The moments are sizes, for each element's outermost atoms, however deep those lie. Each is within a sphere whose radius is about 0.4 of its atom's shortest bond, so a change in that bond at the face changes the value by that alone.", "The cut breaks 41.6 Ho–B (2.59 to 2.66 Å), 15.1 Ho–Ho (3.40 to 3.59 Å), 7.6 B–B (1.88 to 1.95 Å) and 7.6 Ho–Fe (2.98 to 3.04 Å) bonds per nm², for the two new faces together.", "The slab's two sides differ, so its energy and stress are their means, and any pair of numbers is in the order of the terminations.", "The slab is bare and stoichiometric. A learned potential (PET-OMat) chose its cut and starting positions, from which r²SCAN relaxed it, with its middle held. A reconstruction may have been missed, and no other thickness was tried.", "The remaining notes are on the crystal's structure and ground state.", "Ho is calculated as trivalent, with its 4f electrons held in the core, so their moment and levels are left out. Its PAW file is pslibrary's, regenerated with an added f projector that was set by agreement with VASP."], "caution": "The crystal's structure or ground state is in some doubt; see the notes after the results.", "structure": {"cell": {"a": 3.393, "b": 15.6, "c": 9.25}, "sites": [["Ho", "4c", 0, 0.2431, 0.25], ["Ho", "8f", 0, 0.1048, 0.5601], ["Fe", "4c", 0, 0.0541, 0.25], ["B", "4c", 0, 0.4591, 0.25], ["B", "8f", 0, 0.2726, 0.5328], ["B", "8f", 0, 0.3701, 0.6532], ["B", "8f", 0, 0.4784, 0.5991]], "relaxed_in": "r²SCAN", "starting_structure": "a calculated one from the Materials Project", "slab": {"atoms": 44, "thickness_A": 18.5, "surface_cell": {"a": 3.39, "b": 7.98, "gamma": 77.7}}}, "values": {"mean_surface_energy_J_per_m2": 2.47, "work_function_eV": [2.93, 4.21], "mean_tensile_surface_stress_averaged_over_directions_N_per_m": 1.9, "outer_atoms_move_out_from_slab_middle_A": [{"Ho": -0.1}, {"B": -0.44}], "moment_within_spheres_of_topmost_atoms_μB": [{"Fe": 0.39}, {"Fe": 0.84}], "their_moment_within_spheres_in_the_crystal_μB": [{"Fe": 0.34}, {"Fe": 0.34}]}, "ground_state": {"method": "r²SCAN", "program": "our DFT code", "energy_above_hull_meV_per_atom": 0, "magnetic_order_without_4f_moments": "ferromagnetic", "kind_of_order_is_decided_in_this_method": false}, "notes_on_the_results": {"notes": ["The remaining notes are on the crystal's structure and ground state.", "The magnetic order is undecided, since the lowest states are too close to rank with confidence. DFT often gives a metal weak moments, outside its 4f shells, that the real one lacks, so this one's may not be real. In the real crystal, ordered 4f spins can induce such weak moments, and set their order."]}, "run_times": {"this_property": ["The learned potential PET-OMat, first guess at the structure, which DFT may not use (22 atoms): 8 s on 4 vCPUs (AMD EPYC).", "The learned potential PET-OMat, screening and relaxations of candidate slabs, 5 runs: from 14 s (at most 96 atoms) to 5.0 min (at most 96 atoms, 11 faces) on 16 vCPUs (AMD EPYC), summing to 11 min.", "Our DFT code, r²SCAN relaxation in a fixed cell, 3 runs (spin-polarised, cell with vacuum): from 3.1 min (44 atoms, 44 k-points, 7 steps) to 6.5 min (44 atoms, 55 k-points, 6 steps) on 16 vCPUs (AMD EPYC), summing to 15 min.", "Our DFT code, r²SCAN single point, 6 runs (spin-polarised): from 93 s (22 atoms, 864 k-points) to 14 min (154 atoms, 24 k-points, cell with vacuum) on 16 vCPUs (AMD EPYC), summing to 39 min.", "Together these used 17 vCPU-hours.", "These runs were for 3 cuts of its faces together."]}}